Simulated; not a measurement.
{"fragment": "Ta(NH)I2", "formula": "TaHNI2", "face": "ε-TaN(10-11)", "about": "Part of a network of reactions for the thermal atomic layer deposition of TaN on itself. The slab was cut from the crystal at rev-vdW-DF2's lattice (a = 5.210, c = 2.913 Å), and is 9.2 Å thick, with its lowest 58% of atoms held and N outermost. In rev-vdW-DF2 it had the lowest surface energy of 12 endings with the film's own formula, of 4 low-index faces that aren't polar, each in its smallest cell. In rev-vdW-DF2's tests of this slab with Cl, CO and an adatom, a finer k-mesh than the energies' moved an energy of adsorption by up to 0.02 eV (0.7%), a wider cell (where the site was the same) by 0.006 eV (0.3%), and more held layers by 0.03 eV (1.1%), where the percentages are of those energies' mean size. Vibrations are taken on a rigid slab, so by the reduced mass the stretch of a bond to one of its N, other than H's, can be a quarter or more too low. The film is taken to be this form of the crystal, though it may grow in another, or be amorphous.", "method": "Plane-wave PAW DFT. rev-vdW-DF2 made the structures and vibrations, from starts that learned potentials proposed, and r²SCAN+rVV10, optB88-vdW and RPBE are single points on those structures. optB88-vdW is close kin to rev-vdW-DF2, so their agreement shows little, and RPBE has no dispersion, so it binds large fragments too weakly. A star marks what is adsorbed. Each fragment is alone in its cell on a clean face, where a film that grows is crowded and rough. Energies are electronic, with no zero-point energy unless they say so. The slab is Ta48N48, with its lowest 56 atoms held, in a cell of 1.12 nm² by 25 Å, with a dipole correction. Its k-mesh is 2×2 shifted for structures and 3×3 shifted for energies, which are extrapolated from a Gaussian smearing of 0.2 eV. Each energy had a search for lower electronic states. rev-vdW-DF2's also tested for a magnet, and the other methods have spin only where it found one. Free molecules and solids were relaxed in rev-vdW-DF2 too, in cells and meshes of their own, and each method has one cutoff for them and the slab. Atoms count as bonded within 1.22 times the sum of their covalent radii plus 0.1 Å, and hollows of different stacking aren't told apart. Wavenumbers are with the slab held still, so by the reduced mass the stretch of a bond to one of its atoms is too low, by up to about half where that atom is much the lighter.", "search": "The learned potential PET-MAD relaxed 112 starts, which were made by docking it at random sites. It then tried 64 changes to the lowest. Another learned potential relaxed 144 more starts. DFT relaxed 5 of the proposed structures.", "known_errors": ["Against 9 binding energies of H, O and small molecules on Ru, Rh and Ir, derived from measurements, the mean absolute error was 0.33 eV (29% of the mean size) in rev-vdW-DF2, 0.49 (43%) in r²SCAN+rVV10, 0.33 (29%) in optB88-vdW and 0.29 (25%) in RPBE. In rev-vdW-DF2, all of them were too strong. RPBE's error is mostly that of NH₃ and two alkanes, which it binds too weakly or not at all. In rev-vdW-DF2, 7 differences between them of over 0.2 eV (0.61 on average) were 25% off, and 100% had the right sign. So rev-vdW-DF2 missed our pass mark (0.2 eV and 25%, with differences under 50% off and 85% right in sign). Trends between faces are barely tested. No measured case had a halogen, a precursor or a large ligand, or was on Mo or a compound.", "In all 26 whole reactions that were checked against tabulated enthalpies (of metal halides, carbonyls and RuO₄), all four methods put the way from the gaseous precursor to the film too far uphill, by a mean 1.6 to 1.9 eV a molecule (47% to 57% of the mean size). Their spread doesn't show this error, and how it's shared among the steps is unknown.", "A random 75 early fragments were searched again, about three times as hard and from another seed. In rev-vdW-DF2 that found a state over 0.1 eV lower (3% of a mean formation energy) in 6 of them, by at most 0.8 eV. The larger ones among them had had about 50 to 65 starts on PET-MAD, where later ones have 112."], "first_starts_that_became_something_else_on_PET-MAD": {"Ta(NH)I* + I*": 24}, "formation_energy_eV": {"reaction": "Ta(solid) + 2 HI(g) + NH3(g) → Ta(NH)I2* + 2 H2(g)", "rev-vdW-DF2": -5.85, "r²SCAN+rVV10": -6.31, "optB88-vdW": -6.16, "RPBE": -4.54, "range": "1.77 eV, 31% of their mean size (0.46 eV without RPBE)", "signs": "agree"}, "in_rev-vdW-DF2": {"bonded": "Ta to 1 N and 4 Ta; I to 1 Ta; N to 2 Ta", "bonds_to_the_slab_Å": {"Ta1–N(s)": [2.11], "Ta1–Ta(s)": [2.76, 2.98, 3.3, 3.36], "I3–Ta(s)": [2.91], "N4–Ta(s)": [2.16, 2.35]}, "own_bonds_Å": {"Ta1–I2": 2.69, "Ta1–I3": 2.79, "Ta1–N4": 2.02, "N4–H5": 1.03}, "bader_charge_e": -0.58, "bader_charges_e": {"Ta1": 1.44, "I2": -0.47, "I3": -0.47, "N4": -1.45, "H5": 0.38}, "work_function_eV": {"clean": 4.28, "with_it": 4.28}, "d_band_centre_of_the_bonded_atoms_when_clean_eV": 0.9, "largest_move_of_a_slab_atom_Å": 0.18, "wavenumbers_cm-1": "27 29 39 58 85 109 145 160 187 262 465 544 707 798 3305", "poses_and_their_eV_above_it_on_the_structures_mesh": [["Ta to 1 N and 4 Ta; I to 1 Ta; N to 2 Ta", 0.0], ["Ta to 2 N and 4 Ta; I to 1 Ta (×2); N to 2 Ta", 0.12], ["Ta to 2 N and 4 Ta; I to 3 Ta; N to 2 Ta", 0.39], ["Ta to 1 N and 2 Ta; I to 1 Ta (×2); N to 1 Ta", 0.58]], "structure_Å": "Ta1 0.00 0.00 1.31; I2 2.08 0.97 2.72; I3 -1.31 -2.26 2.30; N4 -1.43 1.38 0.92; H5 -2.10 1.70 1.64; Ta(s) 0.81 0.26 -1.31; Ta(s) -2.63 0.26 -0.77; Ta(s) -0.49 2.73 -0.48; Ta(s) -0.54 -2.30 -0.50; N(s) 1.18 -1.28 0.12"}, "run_times": ["a search for a fragment's poses with the learned potential PET-MAD (101 atoms): 845 s on 16 vCPUs (Intel Xeon).", "relaxations with a learned potential, and not DFT (101 atoms): 24 s on one shared H100.", "rev-vdW-DF2 relaxation of a slab, 6 runs (96 to 101 atoms): 72 to 814 s each on 16 vCPUs (AMD EPYC, Intel Xeon).", "rev-vdW-DF2 single point on a slab, with a search for lower electronic states, 3 runs (96 to 101 atoms): 51 to 1,028 s each on 16 vCPUs (AMD EPYC, Intel Xeon).", "r²SCAN+rVV10 single point on a slab, with a search for lower electronic states, 2 runs (96 to 101 atoms): 514 to 599 s each on 16 vCPUs (AMD EPYC, Intel Xeon).", "optB88-vdW single point on a slab, with a search for lower electronic states, 2 runs (96 to 101 atoms): 78 to 88 s each on 16 vCPUs (AMD EPYC).", "RPBE single point on a slab, with a search for lower electronic states, 2 runs (96 to 101 atoms): 114 to 153 s each on 16 vCPUs (AMD EPYC, Intel Xeon).", "rev-vdW-DF2 force constants of an adsorbate by finite differences in the DFT code (101 atoms): 922 s on 16 vCPUs (Intel Xeon)."]}